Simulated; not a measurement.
{"formula": "K7(P6O18)(NO3)·H2O", "space_group": "P1", "property": "effective masses", "method": {"name": "r²SCAN without spin–orbit coupling or phonons, as the bare bands' conductivity masses, averaged over each edge's carriers at 300 K", "program": "The DFT code and BoltzTraP2 26.3.1"}, "notes": ["A carrier's mass is the harmonic mean over directions.", "The distance to the next band is the least at one k-point, among the states within 0.1 eV of the edge.", "A density-of-states mass gives the effective density of states at 300 K, and can lie under the conductivity mass where a band isn't parabolic.", "Values are capped at 50 mₑ. A heavier mass is only rough, and the interpolation's noise can make it far too light.", "Coordinates of k are in the reciprocal axes of the conventional cell.", "The remaining notes are on the crystal's structure and ground state.", "The gap in r²SCAN is typically 20 to 30% too narrow, by our tests."], "caution": "Some of these results are doubtful; see the notes after them.", "structure": {"cell": {"a": 6.528, "b": 9.693, "c": 9.736, "alpha": 75.78, "beta": 73.18, "gamma": 73.64}, "sites": [["K", "1a", 0, 0, 0], ["K", "1a", 0.0392, 0.605, 0.3833], ["K", "1a", 0.5325, 0.2915, 0.2764], ["K", "1a", 0.5677, 0.9016, 0.6722], ["K", "1a", 0.6001, 0.7415, 0.1142], ["K", "1a", 0.7806, 0.4559, 0.8372], ["K", "1a", 0.9422, 0.1798, 0.5723], ["P", "1a", 0.1019, 0.3104, 0.1317], ["P", "1a", 0.1059, 0.754, 0.744], ["P", "1a", 0.2102, 0.5918, 0.0165], ["P", "1a", 0.349, 0.3139, 0.651], ["P", "1a", 0.4636, 0.1523, 0.9228], ["P", "1a", 0.4681, 0.5939, 0.5358], ["N", "1a", 0.1107, 0.9456, 0.3624], ["H", "1a", 0.5111, 0.9724, 0.2898], ["H", "1a", 0.7475, 0.9447, 0.3117], ["O", "1a", 0.0385, 0.7038, 0.0924], ["O", "1a", 0.0936, 0.3362, 0.2779], ["O", "1a", 0.0982, 0.4627, 0.0163], ["O", "1a", 0.1258, 0.9073, 0.723], ["O", "1a", 0.134, 0.3806, 0.6115], ["O", "1a", 0.1745, 0.8724, 0.2633], ["O", "1a", 0.2235, 0.6891, 0.5945], ["O", "1a", 0.2382, 1.0031, 0.3915], ["O", "1a", 0.2734, 0.6533, 0.8442], ["O", "1a", 0.2939, 0.2504, 0.8229], ["O", "1a", 0.3473, 0.2165, 0.0721], ["O", "1a", 0.4222, 0.5304, 0.0616], ["O", "1a", 0.4473, 0.998, 0.9448], ["O", "1a", 0.4712, 0.439, 0.648], ["O", "1a", 0.4774, 0.5711, 0.3882], ["O", "1a", 0.5105, 0.2001, 0.5711], ["O", "1a", 0.6358, 0.6553, 0.5612], ["O", "1a", 0.6656, 0.9614, 0.2379], ["O", "1a", 0.6817, 0.1904, 0.8639], ["O", "1a", 0.8861, 0.7182, 0.8002], ["O", "1a", 0.9134, 0.9631, 0.435], ["O", "1a", 0.9356, 0.2458, 0.1094]], "relaxed_in": "r²SCAN", "starting_structure": "a measured one from the Crystallography Open Database"}, "values": {"electron_mass_mₑ": "over 50", "electron_masses_by_direction_mₑ": {"at 14° from [1−11]": "over 50", "at 24° from [11−1]": "over 50", "at 11° from [1−1−1]": "over 50"}, "electron_density_of_states_mass_mₑ": 22, "effective_density_of_conduction_states_at_300_K_per_cm3": 2.6e+21, "conduction_bottom_at": "zone-boundary point k = (0, 0.5, 0)", "distance_to_the_next_conduction_band_eV": 1.43, "hole_mass_mₑ": "over 50", "hole_masses_by_direction_mₑ": {"at 2° from a": "over 50", "at 20° from c": "over 50", "at 13° from the normal to the ac plane": "over 50"}, "hole_density_of_states_mass_mₑ": 18, "effective_density_of_valence_states_at_300_K_per_cm3": 2e+21, "valence_top_at": "zone-boundary point k = (0.5, 0.5, 0.5)", "distance_to_the_next_valence_band_eV": 0.29}, "ground_state": {"method": "r²SCAN", "program": "dft", "energy_above_hull_meV_per_atom": 12, "magnetic_order": "none"}, "notes_on_the_results": {"notes": ["Electrons, whose edge lies at the zone-boundary point k = (0, 0.5, 0): 490 mₑ at 14° from [1−11], 600 at 24° from [11−1] and 1400 at 11° from [1−1−1], with a harmonic mean of 680. Their density-of-states mass, with all bands and valleys, is 22.0 mₑ. At the edge's own wavevector, the next band lies 2.11 eV higher. Among the states within 0.1 eV of the edge, that vertical distance falls to about 1.43 eV.", "Holes, whose edge lies at the zone-boundary point k = (0.5, 0.5, 0.5): 74 mₑ at 2° from a, 740 at 20° from c and 1200 at 13° from the normal to the ac plane, with a harmonic mean of 190. Their density-of-states mass, with all bands and valleys, is 18.2 mₑ. At the edge's own wavevector, the next band lies 0.31 eV lower. Among the states within 0.1 eV of the edge, that vertical distance falls to about 0.29 eV."], "on_the_method": {"known_error": "We have no test on bands as narrow as its electrons' and holes', whose masses depend strongly on the functional, and whose real carriers often hop as small polarons."}}, "run_times": {"this_property": ["r²SCAN single point with band energies, 5 runs (38 atoms, 18 k-points): from 17 s (bands at 1 k-point) to 3.2 min (bands at 320 k-points) on 16 vCPUs (AMD EPYC), summing to 7.2 min.", "BoltzTraP2, band interpolation and Boltzmann transport (38 atoms, 4 bands, 51 irreducible k-points): 2 s on 4 vCPUs (Intel Xeon).", "Together these used 1.9 vCPU-hours."]}}